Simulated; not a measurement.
{"formula": "CeEuO2Br2", "space_group": "P4mm", "property": "band gap", "method": {"name": "HSE06, without phonons or spin–orbit coupling", "program": "dft", "known_error": "We have no test on trivalent europium, whose empty 4f level may set the gap, and in our tests on three chalcogenides of divalent europium, whose gaps start from 4f levels, HSE06 was 1 to 1.5 eV narrower than the measured gap."}, "notes": ["Whether the gap is direct is judged in the zone of the magnetic cell, which is twice as large as the crystal's primitive cell and folds its bands.", "HSE06 with spin–orbit coupling isn't set up here for magnets.", "Spin–orbit coupling, which is left out, splits a partly filled f shell, and may change this gap markedly.", "The remaining notes are on the crystal's structure and ground state.", "r²SCAN leaves the 4f electron of trivalent Ce at the Fermi level, which can make an insulator a metal. A partly filled 4f shell has several states in r²SCAN, and a calculation can end in one that is up to 0.1 eV per atom above the lowest. r²SCAN can make the volume of a compound of divalent Eu 5% too small. It also binds trivalent Eu too weakly, by about 0.6 eV for each Eu atom beyond its usual error, in our test against measurement.", "r²SCAN+rVV10 can give a metal moments that are too large, or that the real one lacks, and can choose the wrong order."], "caution": "The crystal's structure or ground state is in some doubt; see the notes after the results.", "structure": {"cell": {"a": 3.999, "c": 7.637}, "sites": [["Ce", "1a", 0, 0, 0], ["Eu", "1b", 0.5, 0.5, 0.3096], ["O", "2c", 0.5, 0, 0.1377], ["Br", "1a", 0, 0, 0.494], ["Br", "1b", 0.5, 0.5, 0.7885]], "relaxed_in": "r²SCAN+rVV10", "starting_structure": "a calculated one, made by putting other elements into a structure from the Materials Project or the Crystallography Open Database and relaxing it with the learned potential PET-OMat"}, "values": {"band_gap_eV": 0.36, "gap_type": "indirect, but nearly direct", "least_direct_gap_eV": 0.38, "band_gap_with_spin_orbit_eV": null}, "ground_state": {"method": "r²SCAN+rVV10", "program": "dft", "energy_above_hull_meV_per_atom": 0, "band_gap_eV": 0.0, "magnetic_order": "antiferromagnetic"}, "notes_on_the_results": {"notes": ["The remaining notes are on the crystal's structure and ground state.", "The crystal's strongest bonds, judged by their lengths, formed layers before its relaxation, and now form a three-dimensional network.", "Its Eu has a moment of about 6 μB, which marks it as trivalent, or nearly so. The real trivalent ion has no moment in its ground state, since its orbital moment, which is left out here, cancels its spin. r²SCAN+rVV10 also puts its one empty majority-spin 4f level at or just above the Fermi level, which closes any real gap or makes it far too narrow.", "r²SCAN puts europium's filled 4f states too high, which often closes a gap. In that functional the crystal's electrons nearly fill whole bands, so the real one may well be a semiconductor."]}, "run_times": {"this_property": ["HSE06 single point with band energies, with its SCF unconverged, 2 runs (12 atoms, 72 k-points, bands at 9 k-points, spin-polarised): 2.2 to 5.0 min each on 16 vCPUs (Intel Xeon).", "PBEsol+U single point, 2 runs (12 atoms, 12 k-points, spin-polarised): 5.5 to 8.1 min each on 4 vCPUs (Intel Xeon).", "PBEsol+U search for the lowest filling of the orbitals (12 atoms, 12 k-points, spin-polarised, light settings): 23 min on 4 vCPUs (Intel Xeon).", "HSE06 single point with band energies, 2 runs (12 atoms, 72 k-points, spin-polarised): 53 min (bands at 9 k-points) and 78 min (bands at 16 k-points) on 16 vCPUs (Intel Xeon).", "Together these used 39 vCPU-hours."]}}